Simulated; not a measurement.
{"formula": "Ti2Mn2Rh2GaAl", "space_group": "P-4m2", "property": "a calculation that gave no result", "of": {"calculation": "magnetocrystalline anisotropy", "settings": {"functional": "r2SCAN", "self-consistent": false}}, "method": {"name": "magnetocrystalline anisotropy, for the crystal as relaxed in r²SCAN", "program": "dft"}, "notes": ["The remaining notes are on the crystal's structure and ground state.", "r²SCAN can choose the wrong magnetic order, or give one to a crystal that really has none."], "caution": "The crystal's structure or ground state is in some doubt; see the notes after the results.", "structure": {"cell": {"a": 4.416, "c": 5.873}, "sites": [["Ti", "1a", 0, 0, 0], ["Ti", "1c", 0.5, 0.5, 0.5], ["Mn", "2g", 0, 0.5, 0.2477], ["Rh", "2g", 0, 0.5, 0.7469], ["Ga", "1b", 0.5, 0.5, 0], ["Al", "1d", 0, 0, 0.5]], "relaxed_in": "r²SCAN", "starting_structure": "a calculated one from the Open Quantum Materials Database"}, "ground_state": {"method": "r²SCAN", "program": "dft", "energy_above_hull_meV_per_atom": 54, "magnetic_order": "antiferromagnetic"}, "notes_on_the_results": {"notes": ["The anisotropy is not settled, since the spins' response to spin–orbit coupling comes out unstable. An unstable response may be the method's fault, or the calculated collinear order may be no minimum.", "The remaining notes are on the crystal's structure and ground state.", "In its magnetic order, a distortion strains the crystal by up to 0.7%, which is averaged out in the structure that is given.", "Calculated moments can open a gap as narrow as this crystal's in one that is really a metal, as r²SCAN's do in TaSe₂, though a real gap may also be wider."]}, "run_times": {"this_calculation": ["r²SCAN single point with force-theorem magnetic anisotropy, stopped by an error, 3 runs (16 atoms, 75 k-points, spin-polarised): 54 s to 2.1 min each on 16 vCPUs (AMD EPYC), summing to 4.0 min."]}}